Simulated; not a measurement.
{"material": "amorphous SiO₂/largely crystalline HfO₂ with an oxide layer of 75% Nd and 25% Sm", "family": "dipole layers between amorphous silica and largely crystalline hafnia", "design": {"dopant": "Sm", "codopant": "Nd", "share": 75}, "added_cations_1e14_per_cm2": {"Nd": 5.44, "Sm": 1.81}, "method": "Learned potentials made this structure. NEP89 quenched the two films, and PET-MAD relaxed them, and then, with every mass set to 25 u, melted the middle of the stack at 5000 K, held it at 3200 K for 4.5 ps, cooled it to 1400 K in 9 ps and then to 100 K, and relaxed it. r²SCAN in our DFT code at 500 eV (PAW, Γ point, dipole correction) then relaxed it for up to 12 steps, towards 0.12 eV/Å. Atoms tagged 0 stayed where the potentials put them, and those tagged 2 moved as one body. The undoped stacks' and crystalline oxides' values were calculated beforehand in our DFT code, with the same PAW files. A threshold shift is the vacuum step of a blank, which is the same stack with a layer of HfO₂, less this stack's. The learned potential is poor for open 4f shells, so it melted La in place of Nd, and only the DFT relaxation tells the two apart. There Nd is trivalent, with its 4f electrons held in the core, so their levels are left out of the gap. The learned potential is poor for open 4f shells, so it melted Y in place of Sm, and only the DFT relaxation tells the two apart. There Sm is trivalent, with its 4f electrons held in the core, so their levels are left out of the gap.", "check_against_measurements": "This method missed its check: for six elements, differences between mean shifts were 0.32 V off, where 0.25 was allowed and predicting no change gives 0.44. That supports a large change's direction, and not its size. The other quantities are unchecked. No measured shift was compared for Nd. No measured shift was compared for Sm.", "limits": "There is no silicon channel, gate metal or fixed charge, and the layer was put at the interface by hand. The potentials have no explicit long-range electrostatics. PET-MAD's energies favour large dipoles more than r²SCAN's do, so it probably exaggerates differences between layers. The slab's free faces can set its gap. The melt's height is fixed by an assumed volume for each oxide, which the added thickness mostly repeats.", "note": "This is one small glass. Its step scatters from glass to glass by 0.6 to 1.2 V, depending on the layer, so only the mean of many is a prediction. A state's shares are as our DFT code divides it among the atoms, and another division would give other shares.", "caution": "Some of these results are doubtful; see the notes after them.", "zero_of_the_shifts": "The blank only adds HfO₂ to HfO₂, which should shift nothing, yet its vacuum step lies 0.26 ± 0.05 V from that of the stack with no layer, for an unknown cause. So the zero of these shifts is unsure by about that much, and those from the blank were mostly more negative than the measured ones.", "threshold_shift_of_all_cells_V": {"mean": -0.48, "standard_error": 0.07, "cells": 128, "mean_from_the_stack_with_no_layer": -0.215}, "r2SCAN": {"vacuum_step_hafnia_less_silica_eV": -1.101, "slab_gap_eV": 3.78, "highest_filled_state_shares": {"O": 0.96, "Si": 0.01, "Hf": 0.01, "Nd": 0.02, "Sm": 0.0}, "lowest_empty_state_shares": {"O": 0.41, "Si": 0.02, "Hf": 0.02, "Nd": 0.55, "Sm": 0.01}, "threshold_shift_V": 0.094, "largest_force_left_eV_per_angstrom": 0.282, "dopants": {"Nd": {"effective_coordination_number": 5.16, "oxygen_bond_angstrom": 2.374, "share_of_its_oxygens_on_Si": 0.62, "share_of_its_oxygens_on_Hf": 0.33}, "Sm": {"effective_coordination_number": 4.29, "oxygen_bond_angstrom": 2.229, "share_of_its_oxygens_on_Si": 0.67, "share_of_its_oxygens_on_Hf": 0.33}}, "Si_O_Si_bridges": 40, "oxygens_on_one_Si": 16, "O_O_bonds": 0}, "structure_from_the_learned_potentials": {"cell_angstrom": [10.5, 10.5, 29.0], "elements": "O Si O Si O O O O O O Si O Si O O O O Si O Si O O O Si O O Si O O O O Si Si Si O O Si O Si O O O O O O O Si Si Si O Si O Si Si O Si O O O O Si O Si Si O O O O O O Si O O Hf O O Hf Hf Hf Hf O Hf O O Hf O Hf Hf Hf Hf O Hf O O O Hf O O Hf Hf O O O O O O O O O O O Hf Hf O O O O O Hf O Hf Hf O Hf Hf O O O Hf O O O O O O O Hf O O O O O O O O O O O O O Nd Nd O Nd Nd O Nd O O Nd O Sm O Sm", "tags": "01110011101001001010010001100110000011100011000111010000011110111111101121121222211212222111122112211222212212121121222121121112222112111112121111111111111111111111", "positions_angstrom": [[3.092, 1.121, 7.459], [7.994, 8.162, 10.604], [7.421, 6.654, 11.027], [5.719, 2.675, 11.269], [2.183, 6.984, 5.668], [3.866, 6.94, 7.708], [1.883, 2.131, 9.617], [9.559, 8.089, 10.012], [2.985, 0.573, 11.518], [9.058, 6.115, 8.377], [5.464, 0.616, 13.897], [5.565, 9.463, 7.301], [1.804, 0.98, 8.425], [0.153, 5.794, 10.48], [3.583, 2.873, 5.645], [0.832, 9.074, 6.306], [9.399, 2.334, 10.298], [8.568, 6.41, 6.867], [1.842, 10.056, 9.193], [7.041, 9.083, 7.862], [3.903, 4.361, 7.942], [7.6, 9.06, 11.845], [1.005, 6.893, 7.98], [4.42, 4.039, 6.428], [9.868, 6.897, 5.977], [7.498, 5.647, 13.78], [6.622, 5.314, 10.502], [9.535, 0.22, 5.298], [8.294, 2.97, 7.928], [8.313, 1.584, 12.599], [4.321, 2.514, 10.472], [8.001, 0.454, 5.831], [0.483, 0.132, 6.033], [3.167, 1.306, 5.854], [6.786, 10.088, 5.093], [8.024, 4.979, 6.244], [2.714, 4.47, 13.164], [7.359, 3.049, 14.596], [8.068, 1.646, 14.201], [7.524, 7.674, 7.109], [7.779, 2.079, 5.652], [0.487, 0.898, 7.48], [7.001, 8.838, 9.442], [4.32, 7.897, 11.163], [7.997, 10.326, 7.36], [5.934, 3.531, 6.634], [3.774, 6.914, 6.064], [8.121, 2.926, 9.542], [2.814, 2.101, 10.976], [5.103, 9.646, 13.334], [7.532, 3.424, 6.576], [5.983, 4.25, 11.599], [3.947, 5.738, 8.815], [5.308, 9.598, 5.704], [4.627, 8.132, 5.352], [0.841, 7.464, 6.456], [4.285, 0.281, 5.286], [6.796, 2.125, 10.144], [0.262, 0.872, 12.015], [10.082, 3.414, 12.719], [9.714, 2.066, 11.899], [4.343, 5.45, 5.6], [10.33, 6.671, 9.216], [7.698, 4.613, 15.026], [7.87, 4.46, 9.959], [1.8, 7.703, 11.904], [2.456, 3.245, 12.109], [5.491, 5.729, 9.441], [9.25, 8.088, 14.193], [1.712, 0.873, 5.222], [3.098, 6.873, 11.409], [6.995, 0.444, 14.494], [3.831, 3.193, 21.9], [6.66, 8.425, 18.268], [1.859, 1.753, 16.46], [9.032, 8.439, 23.855], [1.555, 8.616, 18.435], [10.328, 3.188, 23.483], [2.417, 8.441, 22.382], [5.08, 3.189, 23.484], [6.552, 10.189, 22.092], [6.708, 1.415, 18.631], [5.209, 8.41, 19.931], [9.081, 6.688, 21.897], [9.36, 10.209, 19.737], [9.031, 1.441, 23.854], [10.328, 6.688, 23.482], [10.33, 10.188, 23.484], [7.665, 1.439, 22.379], [1.554, 4.801, 18.519], [2.694, 8.446, 20.227], [4.179, 3.157, 19.827], [7.23, 8.532, 16.328], [9.08, 10.188, 21.897], [3.782, 8.442, 23.858], [6.702, 4.972, 18.271], [8.113, 10.336, 18.172], [3.782, 4.945, 23.859], [2.416, 4.942, 22.383], [4.094, 6.71, 19.71], [1.524, 4.971, 16.522], [0.973, 4.939, 23.905], [3.782, 1.442, 23.857], [9.032, 4.94, 23.855], [1.303, 6.691, 22.094], [5.233, 4.91, 19.768], [9.082, 3.189, 21.896], [6.225, 8.438, 23.903], [0.266, 3.161, 18.208], [6.554, 3.188, 22.094], [9.284, 4.697, 15.341], [5.08, 10.188, 23.484], [1.471, 1.441, 18.464], [7.913, 8.496, 20.153], [6.224, 1.438, 23.906], [0.255, 10.271, 18.114], [1.303, 3.189, 22.095], [1.303, 10.191, 22.095], [7.666, 4.939, 22.379], [7.958, 1.42, 20.249], [2.415, 1.44, 22.383], [9.11, 6.704, 19.848], [10.425, 8.268, 19.597], [7.665, 8.439, 22.38], [4.161, 10.166, 19.792], [2.726, 4.936, 20.242], [5.295, 1.44, 20.105], [3.831, 10.19, 21.899], [5.079, 6.688, 23.483], [6.552, 6.688, 22.092], [3.832, 6.692, 21.899], [7.931, 4.924, 20.227], [2.566, 6.723, 18.244], [0.974, 8.439, 23.907], [7.926, 3.162, 18.3], [5.566, 10.241, 18.214], [9.331, 3.212, 19.727], [2.855, 3.219, 18.319], [10.431, 5.175, 19.65], [0.974, 1.438, 23.907], [5.398, 2.932, 17.988], [6.224, 4.938, 23.905], [5.404, 6.752, 18.056], [2.717, 1.453, 20.202], [2.931, 5.97, 10.028], [2.81, 10.195, 18.276], [4.524, 1.213, 14.993], [6.702, 4.929, 16.267], [9.367, 1.293, 15.095], [1.329, 5.19, 13.73], [0.419, 3.16, 15.232], [9.809, 5.753, 12.664], [5.599, 1.606, 12.51], [5.126, 9.9, 11.037], [9.431, 9.48, 16.011], [10.448, 1.44, 19.977], [7.022, 7.969, 14.032], [1.014, 8.15, 16.523], [3.524, 5.76, 12.561], [2.274, 6.661, 15.481], [7.975, 6.635, 18.238], [3.842, 2.71, 16.242], [3.394, 4.013, 14.552], [1.202, 9.702, 11.144]]}, "structure_after_r2SCAN": {"cell_angstrom": [10.5, 10.5, 29.0], "elements": "O Si O Si O O O O O O Si O Si O O O O Si O Si O O O Si O O Si O O O O Si Si Si O O Si O Si O O O O O O O Si Si Si O Si O Si Si O Si O O O O Si O Si Si O O O O O O Si O O Hf O O Hf Hf Hf Hf O Hf O O Hf O Hf Hf Hf Hf O Hf O O O Hf O O Hf Hf O O O O O O O O O O O Hf Hf O O O O O Hf O Hf Hf O Hf Hf O O O Hf O O O O O O O Hf O O O O O O O O O O O O O Nd Nd O Nd Nd O Nd O O Nd O Sm O Sm", "tags": "01110011101001001010010001100110000011100011000111010000011110111111101121121222211212222111122112211222212212121121222121121112222112111112121111111111111111111111", "positions_angstrom": [[3.092, 1.121, 7.459], [8.037, 8.152, 10.548], [7.342, 6.715, 10.99], [5.971, 2.581, 11.208], [2.183, 6.984, 5.668], [3.866, 6.94, 7.708], [2.072, 2.149, 9.574], [9.558, 8.058, 9.932], [3.249, 0.628, 11.509], [9.058, 6.115, 8.377], [5.888, 0.515, 13.842], [5.565, 9.463, 7.301], [1.804, 0.98, 8.425], [0.202, 5.793, 10.43], [3.583, 2.873, 5.645], [0.832, 9.074, 6.306], [9.695, 2.586, 10.209], [8.568, 6.41, 6.867], [1.816, 10.07, 9.192], [7.041, 9.083, 7.862], [3.903, 4.361, 7.942], [7.735, 9.105, 11.773], [1.005, 6.893, 7.98], [4.42, 4.039, 6.428], [9.868, 6.897, 5.977], [7.957, 5.662, 13.481], [6.637, 5.307, 10.512], [9.535, 0.22, 5.298], [8.294, 2.97, 7.928], [8.634, 1.76, 12.452], [4.665, 2.266, 10.285], [8.001, 0.454, 5.831], [0.483, 0.132, 6.033], [3.167, 1.306, 5.854], [6.786, 10.088, 5.093], [8.024, 4.979, 6.244], [3.249, 4.577, 12.896], [7.765, 3.097, 14.542], [8.475, 1.718, 14.054], [7.524, 7.674, 7.109], [7.779, 2.079, 5.652], [0.487, 0.898, 7.48], [6.991, 8.859, 9.44], [3.864, 8.305, 10.93], [7.997, 10.326, 7.36], [5.934, 3.531, 6.634], [3.774, 6.914, 6.064], [8.311, 3.006, 9.536], [3.11, 2.1, 10.831], [5.519, 9.54, 13.283], [7.532, 3.424, 6.576], [6.047, 4.17, 11.571], [3.947, 5.738, 8.815], [5.308, 9.598, 5.704], [4.627, 8.132, 5.352], [0.841, 7.464, 6.456], [4.285, 0.281, 5.286], [7.126, 2.066, 10.18], [0.562, 1.018, 11.901], [10.487, 3.513, 12.675], [10.055, 2.242, 11.784], [4.343, 5.45, 5.6], [10.336, 6.67, 9.19], [8.137, 4.698, 14.786], [7.877, 4.507, 9.909], [1.752, 7.47, 12.09], [2.935, 3.387, 11.837], [5.447, 5.738, 9.509], [9.715, 8.123, 13.835], [1.712, 0.873, 5.222], [3.079, 6.963, 11.316], [7.455, 0.469, 14.331], [4.462, 3.352, 21.477], [7.258, 8.58, 17.944], [2.394, 1.924, 16.056], [9.663, 8.599, 23.432], [2.147, 8.766, 17.967], [10.96, 3.348, 23.06], [3.048, 8.6, 21.959], [5.712, 3.348, 23.061], [7.183, 10.348, 21.67], [7.311, 1.566, 18.23], [5.807, 8.579, 19.564], [9.712, 6.847, 21.474], [9.977, 10.361, 19.307], [9.662, 1.601, 23.432], [10.96, 6.847, 23.06], [10.961, 10.347, 23.061], [8.297, 1.598, 21.956], [2.159, 4.939, 18.118], [3.287, 8.597, 19.78], [4.796, 3.305, 19.431], [7.827, 8.648, 15.994], [9.712, 10.347, 21.474], [4.414, 8.601, 23.435], [7.274, 5.132, 17.933], [8.716, 10.468, 17.759], [4.413, 5.105, 23.436], [3.047, 5.101, 21.96], [4.672, 6.884, 19.298], [2.198, 4.986, 16.137], [1.604, 5.098, 23.482], [4.413, 1.601, 23.434], [9.663, 5.1, 23.432], [1.935, 6.85, 21.671], [5.827, 5.084, 19.405], [9.713, 3.348, 21.473], [6.856, 8.597, 23.48], [0.844, 3.312, 17.778], [7.185, 3.348, 21.671], [9.704, 4.845, 15.156], [5.711, 10.347, 23.061], [2.069, 1.578, 18.031], [8.534, 8.652, 19.752], [6.856, 1.598, 23.482], [0.84, 10.409, 17.664], [1.934, 3.348, 21.672], [1.934, 10.35, 21.672], [8.298, 5.098, 21.956], [8.582, 1.572, 19.82], [3.047, 1.599, 21.96], [9.732, 6.852, 19.43], [11.031, 8.408, 19.135], [8.297, 8.599, 21.957], [4.752, 10.332, 19.371], [3.331, 5.114, 19.824], [5.917, 1.588, 19.714], [4.462, 10.349, 21.476], [5.711, 6.847, 23.06], [7.183, 6.848, 21.669], [4.463, 6.851, 21.476], [8.541, 5.074, 19.815], [3.148, 6.868, 17.781], [1.605, 8.598, 23.484], [8.529, 3.322, 17.878], [6.169, 10.391, 17.831], [9.93, 3.365, 19.293], [3.435, 3.344, 17.958], [11.028, 5.322, 19.226], [1.605, 1.597, 23.484], [6.017, 3.12, 17.663], [6.856, 5.097, 23.482], [5.997, 6.929, 17.706], [3.341, 1.59, 19.789], [2.893, 6.0, 9.994], [3.399, 10.349, 17.844], [4.981, 1.06, 14.984], [7.08, 5.141, 15.932], [9.824, 1.36, 14.879], [1.849, 5.127, 13.562], [0.839, 3.292, 15.009], [10.291, 5.9, 12.656], [5.859, 1.506, 12.45], [5.327, 9.948, 11.039], [9.961, 9.569, 15.656], [11.063, 1.587, 19.542], [7.495, 7.937, 13.86], [1.522, 8.284, 16.073], [3.918, 6.0, 12.359], [2.781, 6.75, 15.07], [8.57, 6.784, 17.848], [4.451, 2.92, 15.876], [4.171, 4.175, 14.118], [1.494, 9.682, 11.251]]}, "notes_on_the_results": {"known_limit": "Where our DFT code holds a lanthanide's 4f shell in the core, it uses pslibrary's PAW files with an added f projector. That projector was set by agreement with VASP, so a repeat in VASP isn't wholly independent. "}, "run_times": ["melt and quench of 2 cells with the learned potential PET-MAD, 64 runs (164 atoms): 2,916 to 4,838 s each on 4 vCPUs (AMD EPYC, Intel Xeon).", "r²SCAN relaxation in our DFT code, 128 runs (164 atoms): 154 to 1,115 s each on 16 vCPUs (AMD EPYC, Intel Xeon).", "HSE06 single point in our DFT code, 4 runs (164 atoms): 474 to 1,267 s each on 16 vCPUs (AMD EPYC, Intel Xeon)."]}